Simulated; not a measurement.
{"title": "Te in place of Sb, by its depth in GaSb(110)", "sort": "surface segregation", "process": "epitaxy on GaSb from the vapour, or its doping, pretreatment or contamination", "equation": "Te (deep) + Sb (shallow) → Te (shallow) + Sb (deep)", "surface": "GaSb(110): unreconstructed, and the face of cleavage rather than the usual one of growth. It is clean.", "series": [{"series": "surface segregation, as the dopant changes (its sublattice: anion sites; crystal: GaSb; face: (110); cover: none)", "what_changes": "the dopant", "here": "Te"}, {"series": "surface segregation, as the crystal changes (dopant: Te; its sublattice: anion sites; face: (110); cover: none)", "what_changes": "the crystal", "here": "GaSb"}], "method": {"slab": "The slab has 9 atomic layers, and was built at the bulk's r²SCAN+rVV10 lattice constants. Its lowest layer is held, as is the underside's ending of H. The top's reconstruction and cover were chosen, and weren't tested against others. The dopant was relaxed from the lattice's sites, and from those with four neighbours in the lattice also with one bond stretched. No other form, such as an interstitial, was searched for. For this record DFT relaxed all but the 24 held atoms of the slab's 120 (Ga₅₄Sb₅₃H₁₂Te), in a periodic cell of 12.95 by 12.21 Å at 90° (1.58 nm²) that is 32.5 Å high.", "dft": "Plane-wave PAW DFT in our DFT code, with a cutoff of 510 eV (around which the plane waves fade out), a 2×2 mesh of k-points shifted from Γ by 0.5 and 0.5 of a step, Gaussian smearing of 0.02 eV and a dipole correction. Structures were converged on r²SCAN+rVV10's own forces, to 0.03 eV/Å unless a doubt says otherwise, by our optimiser, in which a learned potential only chooses the next point. Each energy is then a single point with a search for lower electronic states, magnetic ones included. The values in HSE06-D3(BJ), rev-vdW-DF2 and RPBE are such single points on r²SCAN+rVV10's structures, and not those methods' own minima or saddles. RPBE has no dispersion term, so can put a state that dispersion binds, as it does a large adsorbed molecule, far too high. The values on a finer k-mesh are single points on the same structures.", "search": "Each slab was relaxed by DFT from the built lattice, with no search for rebuilt forms, so a lower form may exist."}, "known_errors": ["This sort of step missed our check against measurements. Against 6 measured segregation enthalpies on Si(001) and Ge(001), r²SCAN+rVV10 was off by 0.29 eV on average (53% of their mean size), and too low in 4. On the same structures the error was 0.30 eV (53%) in HSE06-D3(BJ), 0.26 eV (47%) in rev-vdW-DF2, 0.28 eV (51%) in RPBE. Of 9 differences over 0.3 eV between those cases, r²SCAN+rVV10 had the right sign in 8, and was off by 0.39 eV (72%) on average. The references are all one laboratory's, from growth that may not have reached equilibrium, and no compound was checked.", "On our structures, mostly of non-metals, VASP's single points repeated 133 of r²SCAN+rVV10's barriers to 0.008 eV on average (1% of their mean size), and 159 reaction energies to 0.012 eV (1%). A finer k-mesh moved such values by under 0.01 eV on average (under 1%), and by 0.17 eV at most.", "Segregation energies can depend more on the k-mesh than that average, where the dopant gives a carrier. A dopant can also give its carrier to the surface's own states, and its energy then needn't have levelled off by the deep reference's layer.", "Energies are electronic ones, extrapolated to no smearing, with no zero-point, thermal or entropy terms and no spin–orbit coupling. They hold for this slab and coverage, and the slab's size wasn't varied for this case."], "doubts": ["Some of these results are doubtful; see the notes after them."], "values": [{"quantity": "segregation energy to the top atomic layer", "definition": "The neutral slab's energy with the Te atom there, less that with it in the sixth atomic layer, so it's negative where the shallower site is favoured. There is one Te atom to 158 Å² of the face, so neither state is the dilute bulk's. A state whose carrier was spread out was also relaxed from the structure and moments of one in which it's trapped.", "eV": {"r²SCAN+rVV10": -0.83, "HSE06-D3(BJ)": -1.0, "rev-vdW-DF2": -0.5, "RPBE": -0.47, "r²SCAN+rVV10 on a finer k-mesh": -0.73}, "agreement": "The slab's 3 methods with dispersion agree on the sign, and span 0.50 eV, or 60% of r²SCAN+rVV10's value. RPBE, without dispersion, has the same sign as r²SCAN+rVV10."}, {"quantity": "segregation energy to the second atomic layer", "definition": "As for the value before, at this site.", "eV": {"r²SCAN+rVV10": -0.36, "HSE06-D3(BJ)": -0.49, "rev-vdW-DF2": -0.13, "RPBE": -0.12, "r²SCAN+rVV10 on a finer k-mesh": -0.26}, "agreement": "The slab's 3 methods with dispersion agree on the sign, and span 0.36 eV, or 100% of r²SCAN+rVV10's value. RPBE, without dispersion, has the same sign as r²SCAN+rVV10."}, {"quantity": "segregation energy to the third atomic layer", "definition": "As for the value before, at this site.", "eV": {"r²SCAN+rVV10": -0.23, "HSE06-D3(BJ)": -0.35, "rev-vdW-DF2": 0.01, "RPBE": 0.07, "r²SCAN+rVV10 on a finer k-mesh": -0.18}, "agreement": "The slab's 3 methods with dispersion lie on both sides of zero, and span 0.36 eV, or 157% of r²SCAN+rVV10's value. RPBE, without dispersion, has the opposite sign to r²SCAN+rVV10."}, {"quantity": "segregation energy to the fourth atomic layer", "definition": "As for the value before, at this site.", "eV": {"r²SCAN+rVV10": -0.19, "HSE06-D3(BJ)": -0.31, "rev-vdW-DF2": 0.02, "RPBE": 0.08, "r²SCAN+rVV10 on a finer k-mesh": -0.15}, "agreement": "The slab's 3 methods with dispersion lie on both sides of zero, and span 0.33 eV, or 174% of r²SCAN+rVV10's value. RPBE, without dispersion, has the opposite sign to r²SCAN+rVV10."}], "notes": ["HSE06-D3(BJ)'s values are less sure, since the program warned of the state “Te in the third atomic layer”, the state “Te in the fourth atomic layer” and the state “Te in the sixth atomic layer” (gap may close)."], "states": {"about": "All of these are r²SCAN+rVV10's, unless a key names another method. An atom's number is its place in the cell, and a bonded neighbour is any atom within about 1.3 times the sum of the covalent radii, which at a saddle can be a mere contact. Atoms' moments are Hirshfeld's. A slab's gap and edges are those of the whole thin slab at its k-points, surface states and underside included, so they aren't the material's own. Those points omit Γ, so they can overstate even the slab's gap, and serve only to compare states. The dipole is the whole cell's, and is positive where its positive end is on top.", "each": [{"state": "Te in the top atomic layer", "formula": "Ga₅₄Sb₅₃H₁₂Te", "forms_relaxed_by_dft": 1, "bonded_neighbours_Å": {"Te4": "Ga7 2.64, Ga16 2.67, Ga8 2.79"}, "bader_charges_e": {"Te4": -0.53}, "moments_muB": {"cell": 1.0, "Ga8": 0.45, "Sb5": 0.12}, "gap_eV": {"r²SCAN+rVV10": 0.73, "HSE06-D3(BJ)": 0.96}, "band_edges_from_the_vacuum_eV": {"r²SCAN+rVV10": {"highest_filled": -4.53, "lowest_empty": -3.8}, "HSE06-D3(BJ)": {"highest_filled": -4.57, "lowest_empty": -3.61}}, "dipole_e_Å": 0.0, "positions_Å": "Te4 2.15 4.38 24.72; Ga7 -0.12 5.59 24.11; Ga8 4.43 6.00 24.70; Ga16 2.15 2.94 22.47"}, {"state": "Te in the second atomic layer", "formula": "Ga₅₄Sb₅₃H₁₂Te", "forms_relaxed_by_dft": 2, "bonded_neighbours_Å": {"Te20": "Ga32 2.69, Ga22 2.72, Ga23 2.72, Ga8 2.81"}, "bader_charges_e": {"Te20": -0.54}, "moments_muB": {"cell": 1.0, "Ga8": 0.44, "Sb4": 0.11, "Sb5": 0.11}, "gap_eV": {"r²SCAN+rVV10": 0.67, "HSE06-D3(BJ)": 0.9}, "band_edges_from_the_vacuum_eV": {"r²SCAN+rVV10": {"highest_filled": -4.52, "lowest_empty": -3.85}, "HSE06-D3(BJ)": {"highest_filled": -4.55, "lowest_empty": -3.65}}, "dipole_e_Å": -0.09, "positions_Å": "Ga8 4.32 5.91 24.77; Te20 4.32 7.50 22.45; Ga22 2.13 9.11 22.55; Ga23 6.51 9.11 22.55; Ga32 4.32 5.97 20.23"}, {"state": "Te in the third atomic layer", "formula": "Ga₅₄Sb₅₃H₁₂Te", "forms_relaxed_by_dft": 3, "bonded_neighbours_Å": {"Te28": "Ga40 2.74, Ga32 2.75, Ga31 2.75, Ga16 2.82"}, "bader_charges_e": {"Te28": -0.55}, "moments_muB": {"cell": 1.0}, "gap_eV": {"r²SCAN+rVV10": 0.19, "HSE06-D3(BJ)": 0.29}, "band_edges_from_the_vacuum_eV": {"r²SCAN+rVV10": {"highest_filled": -4.03, "lowest_empty": -3.84}, "HSE06-D3(BJ)": {"highest_filled": -3.93, "lowest_empty": -3.64}}, "dipole_e_Å": -0.14, "positions_Å": "Ga16 2.16 2.88 22.72; Te28 2.16 4.45 20.39; Ga31 -0.08 6.05 20.31; Ga32 4.40 6.05 20.31; Ga40 2.16 2.91 18.13"}, {"state": "Te in the fourth atomic layer", "formula": "Ga₅₄Sb₅₃H₁₂Te", "forms_relaxed_by_dft": 2, "bonded_neighbours_Å": {"Te44": "Ga56 2.72, Ga47 2.74, Ga46 2.74, Ga32 2.79"}, "bader_charges_e": {"Te44": -0.54}, "moments_muB": {"cell": 1.0, "Ga8": 0.17}, "gap_eV": {"r²SCAN+rVV10": 0.2, "HSE06-D3(BJ)": 0.3}, "band_edges_from_the_vacuum_eV": {"r²SCAN+rVV10": {"highest_filled": -4.08, "lowest_empty": -3.88}, "HSE06-D3(BJ)": {"highest_filled": -3.99, "lowest_empty": -3.69}}, "dipole_e_Å": -0.25, "positions_Å": "Ga32 4.32 5.93 20.42; Te44 4.32 7.55 18.15; Ga46 2.08 9.12 18.19; Ga47 6.55 9.12 18.19; Ga56 4.32 5.96 15.95"}, {"state": "Te in the sixth atomic layer", "formula": "Ga₅₄Sb₅₃H₁₂Te", "forms_relaxed_by_dft": 3, "bonded_neighbours_Å": {"Te68": "Ga80 2.72, Ga70 2.75, Ga71 2.75, Ga56 2.75"}, "bader_charges_e": {"Te68": -0.54}, "moments_muB": {"cell": 0.88}, "gap_eV": {"r²SCAN+rVV10": 0.04, "HSE06-D3(BJ)": 0.08}, "dipole_e_Å": -0.25, "positions_Å": "Ga56 4.32 5.95 16.13; Te68 4.32 7.53 13.88; Ga70 2.07 9.12 13.88; Ga71 6.56 9.12 13.88; Ga80 4.32 5.96 11.66"}]}, "notes_on_the_results": {"doubts": ["In the deep reference the dopant's carrier is spread out, while with the dopant in some shallower sites it's trapped on one other atom. Those values include that trapping, which a hybrid tends to favour."]}, "run_times": ["r²SCAN+rVV10 relaxation in our DFT code, with the learned potential PET-MAD choosing the steps, 11 runs (120 atoms): 357 to 2,067 s each on 32 vCPUs (AMD EPYC, Intel Xeon).", "r²SCAN+rVV10 single point in our DFT code, with a search for lower electronic states, 11 runs (120 atoms): 192 to 873 s each on 32 vCPUs (AMD EPYC, Intel Xeon).", "rev-vdW-DF2 single point in our DFT code, with a search for lower electronic states, 5 runs (120 atoms): 171 to 366 s each on 32 vCPUs (AMD EPYC).", "RPBE single point in our DFT code, with a search for lower electronic states, 5 runs (120 atoms): 159 to 360 s each on 32 vCPUs (AMD EPYC, Intel Xeon).", "HSE06-D3(BJ) single point in our DFT code, with a search for lower electronic states, 5 runs (120 atoms): 41 to 51 s each on one H100.", "r²SCAN+rVV10 single point in our DFT code, with a search for lower electronic states, 5 runs (120 atoms): 402 to 780 s each on 60 vCPUs (AMD EPYC, Intel Xeon)."]}